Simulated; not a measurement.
{"formula": "Bi3ScO6", "space_group": "R-3", "property": "point defect", "of": {"defect": "Sn on Bi's site"}, "method": {"name": "DD-RSH-CAM supercell at one k-point, with the atoms held where r²SCAN left them after a search in PBEsol, and corrected for its size", "program": "VASP 6.6.1, with our DFT code for the band gap and the permittivities, and pydefect 0.10.1 for the correction", "known_error": "Seventeen donors' levels were 0.19 eV from measured ones on average, but the six deeper than 0.1 eV were 0.4 off and the worst 1.7."}, "notes": ["Charges from +1 to −1 were calculated, in a supercell of 60 atoms whose images lie 10.2 Å apart. There, at one mean-value k-point, away from Γ, VASP relaxed nine defect structures with PBEsol, and then, with r²SCAN, the best at each charge that the defect held. A relaxation stops, often at its first step in the second functional, once it is predicted to gain under 4 meV more in the first or 8 meV in the second, and that gain is counted. One that runs out of steps may have up to 50 meV left. The size correction (after Kumagai and Oba) uses a static permittivity of 19 to 36 by axis.", "Only the nearest neighbours are listed, so longer bonds may be left out.", "In our tests on nine oxides of Zn, Cd or main-group metals, DD-RSH-CAM's gap was always wider than the measured one, by 0.7 eV on average. So this gap may be too wide, and levels may lie nearer one edge or both than is given.", "The remaining notes are on the crystal's structure and ground state.", "With spin–orbit coupling a gap in r²SCAN is usually too narrow, so it needn't be nearer the real one than the gap without."], "caution": "Some of these results are doubtful; see the notes after them.", "values": {"host_band_gap_eV": 4.06, "stable_charges": [1, -1], "transition_levels": [{"charges": "+1/-1", "above_valence_band_eV": 2.64, "below_conduction_band_eV": 1.42}]}, "structure": {"cell": {"a": 10.219, "c": 10.647}, "sites": [["Bi", "18f", 0.0488, 0.2577, 0.2023], ["Sc", "3a", 0, 0, 0], ["Sc", "3b", 0, 0, 0.5], ["O", "18f", 0.0213, 0.1723, 0.8767], ["O", "18f", 0.0533, 0.1965, 0.3928]], "relaxed_in": "r²SCAN", "starting_structure": "a calculated one from the Alexandria database"}, "ground_state": {"method": "r²SCAN", "program": "our DFT code", "energy_above_hull_meV_per_atom": 59, "magnetic_order": "none"}, "notes_on_the_results": {"notes": ["VASP then ran DD-RSH-CAM on three of the defect's structures and on the perfect cell, with the atoms held. Those are the states that were stable in r²SCAN or might become so, and the hybrid hasn't tested any other charge. The valence-band top is the perfect cell's highest level, moved by r²SCAN's step from its k-point to the true top, and the gap of 4.1 eV is DD-RSH-CAM's by our DFT code. These values leave out spin–orbit coupling, which narrows the ground state's gap by 0.24 eV. DD-RSH-CAM's share of exact exchange falls from 100% at short range to 18% at long range, which is the inverse of the crystal's electronic permittivity, and is half way between at 0.4 Å.", "As the Fermi level rises through the gap, the defect's charge goes from +1 to −1. (+1/−1) lies 2.64 eV above the valence-band top and 1.42 eV below the conduction-band bottom. It takes more than one electron at once (negative U), and there the charge 0 lies 0.41 eV higher.", "Counting from the valence-band top, the study from r²SCAN's energies, in HSE06's gap of 3.5 eV, has (+1/−1) at 2.19 eV. That puts (+1/−1) 1.27 eV below HSE06's conduction-band bottom.", "At a charge of −1, it has 4 O at 2.11 to 2.59 Å, where Bi had 4 O at 2.13 to 2.40 Å. At a charge of +1, it has 6 O at 2.06 to 2.24 Å, where Bi had 4 O at 2.13 to 2.40 Å.", "At a charge of 0, DD-RSH-CAM leaves a force of 0.7 eV/Å, net of any in the perfect cell, on an atom of a localised state that misses being stable by 0.41 eV, so that state might gain up to some tenths of an eV by relaxing.", "The remaining notes are on the crystal's structure and ground state.", "Without spin–orbit coupling, a wide gap in r²SCAN of an oxide of Bi is typically within about 10% of the measured edge of absorption."]}, "run_times": {"this_property": ["Our DFT code, r²SCAN DFPT permittivity and Born charges with their ground state (20 atoms, 54 k-points, further k-points of its own for the field's response): 19 s on 16 vCPUs (AMD EPYC).", "Our DFT code, RPA@r²SCAN dielectric matrix at one q-point with its ground state (20 atoms, 4 k-points, 1,339 empty bands, 150 eV screening cutoff): 23 s on 16 vCPUs (AMD EPYC).", "Our DFT code, DD-RSH-CAM single point (20 atoms, 54 k-points): 1.8 min on 16 vCPUs (AMD EPYC).", "Our DFT code, DD-RSH-CAM's screened stand-in single point with band energies (20 atoms, 54 k-points, bands at 1 k-point): 2.8 min on 16 vCPUs (AMD EPYC).", "Our DFT code, r²SCAN single point (20 atoms, 54 k-points): 15 s on 4 vCPUs (Intel Xeon 6975P-C).", "Our DFT code, HSE06 single point with band energies (20 atoms, 54 k-points, bands at 1 k-point): 1.8 min on 16 vCPUs (AMD EPYC).", "Our DFT code, r²SCAN single point with band energies (20 atoms, 81 k-points, bands at 4 k-points): 17 s on 4 vCPUs (AMD EPYC).", "Our DFT code, r²SCAN DFPT Γ-point phonons, permittivity and Born charges with their ground state (20 atoms, 54 k-points, further k-points of its own for the field's response): 67 s on 16 vCPUs (AMD EPYC).", "pydefect, finite-size charge corrections, 10 runs: 2 to 3 s each on 4 vCPUs, summing to 24 s.", "Its runs, timed or not, include those on the perfect crystal, and the semilocal search for the defect's structures."]}}